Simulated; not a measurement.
{"series": "XPS lines: C in place of O at the interface, for amorphous Al₂O₃ between electrodes, by the electrode", "what_changes": "the electrode. The atom with the hole differs too, as each member says", "about": "These values are gathered from the members' own records, and the series may have further members that aren't given here. A pair of members is compared in the methods that have both. The methods disagree on it if two put it in opposite orders, each by more than any stated margin, and it's otherwise too close to tell if one is within that margin. Signs are counted likewise. A percentage is null where the mean size is within the margin. Agreement between methods doesn't show that they're right.", "quantities": [{"quantity": "the change that the defect makes in an atom's Al 2p binding energy, in eV", "methods_and_checks": ["XPS binding energies by ΔSCF in VASP 6.6.1, with plane waves to 420 eV and PAW potentials, in the meta-GGA r²SCAN, the meta-GGA LAK and the GGA PBEsol, each self-consistent. A binding energy is the total energy with one core electron taken from one atom, less the ground state's, with the atoms held. The valence electrons relax about the hole. The hole is spherical and has no spin, and the other core electrons are frozen, so there are no multiplets, spin–orbit splittings, satellites or widths. The structures were relaxed beforehand in our DFT code's r²SCAN. The runs have the one k-point (¼, ¼, 0), 0.2 eV of Gaussian smearing and no spin. The electron goes to the Fermi level, so the cell stays neutral. The hole's periodic images are removed by this study's own model of a Gaussian charge between grounded plates, with the oxide's calculated optical permittivity. The metal's electrons screen the hole, partly on its own atom, whose gain is counted in the bands within about 1 eV of the Fermi level. Holes are made only in the metal and within about 5.5 Å of it, since in so small a cell a further one and its images can pull the oxide's conduction band down to the Fermi level. The defect has the lowest form that a search found near its site, from starts that were built by rule or proposed by learned potentials. It's named as it was built, and its bonds show what it became. Only a few of the added and near atoms have a hole. Most near ones were picked for a bond to an added atom or for the largest change of their potential in our DFT code, so they aren't typical. The Fermi level sets its charge. Its own images are removed by that model too, with the static permittivity and a charge that is fitted to the far atoms' levels. Each binding energy is calculated as a difference from the same line in a gas, and put on an absolute scale by the measured Al 2p at 79.33 eV in Al(C₅H₇O₂)₃ (as given in Schaaf, Lawrence Berkeley Laboratory preprint LBL-4176, 1975, on an old scale that is probably about 0.2 eV low). A shift uses no measured value. Against measurements, this study's HSE06 values (r²SCAN's at metals) were off on average by 0.32 eV (28.4%) in 55 shifts of atoms at interfaces or defects (with the right sign in 50 of the 51 of 0.3 eV or more), 0.33 eV (12.1%) in 16 shifts between layers (with the right sign in 16 of the 16 of 0.3 eV or more) and 0.42 eV (42% of a typical shift of 1 eV) in 38 lines counted from another element's or from a metal's Fermi level. Our marks are 25% with nine right signs in ten for each of the first two groups, and 0.5 eV for the third. By those, the first misses. Without GeO₂'s values, whose miss led us to change Ge's PAW file, the first group was 0.29 eV (26.6%) off, and the first misses. 49 more measured values have no calculated one. A measured peak's assignment to a bonding is itself often inferred, and some were measured on another shell, as Ga's and Ge's 3d. As a test of the frozen core, HSE06's shifts between gas molecules were set against all-electron ΔSCF in PySCF: Al 2p was, on average over 2 shifts, 0.15 eV (12%) off. Each value is one atom's, in one small model, and atoms of one bonding differ by a few tenths of an eV in a glass. The core is frozen but for the hole."], "members": [{"member": "Mo(110) with 6.2 more O per nm²: C in place of O (built at O150), 0.9 Å outside the electrode's outer plane at interface 1: Al113, bonded to the added C, with bonds to three O and one C", "note": "With the defect, C260 lies 1.7 Å from the site of O150, on which it was put; 11 bonds beyond the defect's own atoms have formed or broken, so the changes include a rearrangement of the stack.", "r²SCAN": -1.04, "LAK": -1.03, "PBEsol": -0.97}, {"member": "TaN(001) with 4.8 more O per nm²: C in place of O (built at O190), 2.1 Å into the amorphous Al₂O₃ from the electrode's outer plane at interface 1: Al217, bonded to the added C, with bonds to five O and one C", "r²SCAN": -1.09, "LAK": -1.13, "PBEsol": -1.03}], "agreement": {"margin": 0.1, "all methods": {"on_each_member's_sign": {"agree": 2, "disagree": 0}, "on_each_pair's_order": {"agree": 0, "disagree": 0, "too_close_to_tell": 1}}, "LAK against r²SCAN": {"on_each_member's_sign": {"agree": 2, "disagree": 0}, "on_each_pair's_order": {"agree": 0, "disagree": 0, "too_close_to_tell": 1}, "mean_difference": -0.015, "mean_absolute_difference_as_percent_of_the_mean_size": 2.3, "mean_absolute_difference_in_changes_between_members_as_percent_of_their_mean_size": null}, "PBEsol against r²SCAN": {"on_each_member's_sign": {"agree": 2, "disagree": 0}, "on_each_pair's_order": {"agree": 0, "disagree": 0, "too_close_to_tell": 1}, "mean_difference": 0.065, "mean_absolute_difference_as_percent_of_the_mean_size": 6.1, "mean_absolute_difference_in_changes_between_members_as_percent_of_their_mean_size": null}}}, {"quantity": "the added atom's C 1s binding energy from the Fermi level, in eV", "methods_and_checks": ["XPS binding energies by ΔSCF in VASP 6.6.1, with plane waves to 420 eV and PAW potentials, in the meta-GGA r²SCAN, the meta-GGA LAK and the GGA PBEsol, each self-consistent. A binding energy is the total energy with one core electron taken from one atom, less the ground state's, with the atoms held. The valence electrons relax about the hole. The hole is spherical and has no spin, and the other core electrons are frozen, so there are no multiplets, spin–orbit splittings, satellites or widths. The structures were relaxed beforehand in our DFT code's r²SCAN. The runs have the one k-point (¼, ¼, 0), 0.2 eV of Gaussian smearing and no spin. The electron goes to the Fermi level, so the cell stays neutral. The hole's periodic images are removed by this study's own model of a Gaussian charge between grounded plates, with the oxide's calculated optical permittivity. The metal's electrons screen the hole, partly on its own atom, whose gain is counted in the bands within about 1 eV of the Fermi level. Holes are made only in the metal and within about 5.5 Å of it, since in so small a cell a further one and its images can pull the oxide's conduction band down to the Fermi level. The defect has the lowest form that a search found near its site, from starts that were built by rule or proposed by learned potentials. It's named as it was built, and its bonds show what it became. Only a few of the added and near atoms have a hole. Most near ones were picked for a bond to an added atom or for the largest change of their potential in our DFT code, so they aren't typical. The Fermi level sets its charge. Its own images are removed by that model too, with the static permittivity and a charge that is fitted to the far atoms' levels. Each binding energy is calculated as a difference from the same line in a gas, and put on an absolute scale by the measured C 1s at 290.91 eV in CH₄ (as given in Huang, J. Chem. Theory Comput., 20, 7990, 2024). A shift uses no measured value. Against measurements, this study's HSE06 values (r²SCAN's at metals) were off on average by 0.32 eV (28.4%) in 55 shifts of atoms at interfaces or defects (with the right sign in 50 of the 51 of 0.3 eV or more), 0.33 eV (12.1%) in 16 shifts between layers (with the right sign in 16 of the 16 of 0.3 eV or more) and 0.42 eV (42% of a typical shift of 1 eV) in 38 lines counted from another element's or from a metal's Fermi level. Our marks are 25% with nine right signs in ten for each of the first two groups, and 0.5 eV for the third. By those, the first misses. Without GeO₂'s values, whose miss led us to change Ge's PAW file, the first group was 0.29 eV (26.6%) off, and the first misses. 49 more measured values have no calculated one. A measured peak's assignment to a bonding is itself often inferred, and some were measured on another shell, as Ga's and Ge's 3d. As a test of the frozen core, HSE06's shifts between gas molecules were set against all-electron ΔSCF in PySCF: C 1s was, on average over 6 shifts, 0.09 eV (2%) off, mostly too large. Each value is one atom's, in one small model, and atoms of one bonding differ by a few tenths of an eV in a glass. The core is frozen but for the hole."], "members": [{"member": "Mo(110) with 6.2 more O per nm²: C in place of O (built at O150), 0.9 Å outside the electrode's outer plane at interface 1: C260, added, with bonds to four Mo and one Al", "note": "With the defect, C260 lies 1.7 Å from the site of O150, on which it was put; 11 bonds beyond the defect's own atoms have formed or broken, so the changes include a rearrangement of the stack.", "r²SCAN": 282.12, "LAK": 282.03, "PBEsol": 282.53}, {"member": "TaN(001) with 4.8 more O per nm²: C in place of O (built at O190), 2.1 Å into the amorphous Al₂O₃ from the electrode's outer plane at interface 1: C328, added, with bonds to two Al and one Ta", "r²SCAN": 280.78, "LAK": 280.72, "PBEsol": 281.22}], "agreement": {"margin": 0.1, "all methods": {"on_each_member's_sign": {"agree": 2, "disagree": 0}, "on_each_pair's_order": {"agree": 1, "disagree": 0}}, "LAK against r²SCAN": {"on_each_member's_sign": {"agree": 2, "disagree": 0}, "on_each_pair's_order": {"agree": 1, "disagree": 0}, "mean_difference": -0.075, "mean_absolute_difference_as_percent_of_the_mean_size": 0.0, "mean_absolute_difference_in_changes_between_members_as_percent_of_their_mean_size": 2.2}, "PBEsol against r²SCAN": {"on_each_member's_sign": {"agree": 2, "disagree": 0}, "on_each_pair's_order": {"agree": 1, "disagree": 0}, "mean_difference": 0.425, "mean_absolute_difference_as_percent_of_the_mean_size": 0.2, "mean_absolute_difference_in_changes_between_members_as_percent_of_their_mean_size": 2.2}}}]}